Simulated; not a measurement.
{"formula": "Sb2S3", "space_group": "Pnma", "property": "a dopant's or impurity's charge states, levels and formation energy", "of": {"defect": "interstitial Ni"}, "series": ["Guests between the atoms in Sb2S3 (Pnma)", "Ni between the atoms in different crystals"], "results": {"r²SCAN+rVV10": {"method": {"name": "r²SCAN+rVV10 supercell at one k-point, searched from several starting structures in PBEsol, corrected for its size, and set against HSE06's band edges, with the energies of the states that are stable or nearly so from a larger supercell of 120 atoms at four k-points", "program": "VASP 6.6.1 for the supercells and the alignment of the band edges, and our DFT code for the host's permittivities, gap in HSE06 and competing phases, with our own scripts for the search, the relaxations and the size correction", "known_error": "As it's run here, against 10 measured levels of interstitials (all in Si or Ge), this method was 0.08 eV off on average, or 7% of the gap (18% at worst), where guessing mid-gap is 27% off. Any that it didn't find in the gap (2) count as at its edge. That passed our mark. The tests of the method as it's run here weren't blind: the calculation, and our rules for which values count, were refined after results on those cases had been seen, though nothing was fitted to them. Formation energies were checked only for 8 interstitial 3d metals in Si, and were 0.43 eV (16%) from measured ones on average, and mostly too low.", "formation_energies": "They are VASP's, all shifted by under 0.01 eV, which is our DFT code's difference from it on single points at a charge of +1, each with its own elements. That is because VASP's PAW files here are lighter."}, "values": {"host_band_gap_in_HSE06_eV": 1.83, "stable_charges": null, "transition_levels": [{"charges": "+3/+2", "above_valence_band_eV": null, "below_conduction_band_eV": null}, {"charges": "+2/+1", "above_valence_band_eV": null, "below_conduction_band_eV": null}, {"charges": "+1/0", "above_valence_band_eV": 0.94, "below_conduction_band_eV": 0.89}, {"charges": "0/-2", "above_valence_band_eV": 1.28, "below_conduction_band_eV": 0.54}], "formation_energy_with_fermi_level_at_valence_band_top_eV": {"+4": -0.9, "+3": -0.97, "+2": null, "+1": 0.02, "0": 0.96, "-1": 2.53, "-2": 3.53}, "formation_energy_with_fermi_level_in_mid_gap_eV": null, "growth_for_these_energies": {"favours_the_defect": "most", "chemical_potentials_from_elements_at_0_K_eV": {"Ni": -0.58}, "in_equilibrium_with": ["solid NiSbS from the Materials Project", "solid NiS"]}, "unpaired_electrons": {"+3": 1, "+2": 0, "+1": 1, "0": 0, "-2": 0}, "capture_of_a_carrier": {"check_of_the_relaxation_energy": {"method": "r²SCAN+rVV10 in VASP, on its own structures, corrected for each cell's size", "in_the_first_supercell_at_one_k_point_eV": 0.25, "in_120_atoms_with_four_k_points_eV": 0.31}, "charge_before": 0, "captures": "hole", "zero_phonon_line_eV": 0.94, "relaxation_energy_eV": 0.25, "mean_phonon_energy_meV": 24, "huang_rhys_factor": 10.6, "classical_barrier_to_nonradiative_capture_eV": 0.46, "emission_peak_if_radiative_eV": 0.68, "emission_width_at_300_K_eV": 0.28}}, "bader_charges": {"method": "Bader's partition of r²SCAN+rVV10's density in our DFT code, on VASP's structures and spins, in units of e. They are usually much smaller than formal charges.", "by_the_cell's_charge": {"+3": {"guest": 0.7, "nearest_neighbours": [{"element": "Sb", "count": 1, "mean_charge": 1.33, "in_the_perfect_crystal": 1.28}, {"element": "S", "count": 5, "mean_charge": -0.8, "in_the_perfect_crystal": -0.86}]}, "+1": {"guest": 0.43, "nearest_neighbours": [{"element": "Sb", "count": 1, "mean_charge": 1.24, "in_the_perfect_crystal": 1.28}, {"element": "S", "count": 3, "mean_charge": -0.85, "in_the_perfect_crystal": -0.86}]}, "0": {"guest": 0.26, "nearest_neighbours": [{"element": "Sb", "count": 2, "mean_charge": 1.18, "in_the_perfect_crystal": 1.28}, {"element": "S", "count": 3, "mean_charge": -0.84, "in_the_perfect_crystal": -0.86}]}, "−2": {"guest": 0.05, "nearest_neighbours": [{"element": "Sb", "count": 3, "mean_charge": 1.03, "in_the_perfect_crystal": 1.28}, {"element": "S", "count": 3, "mean_charge": -0.86, "in_the_perfect_crystal": -0.84}]}}}, "second_code": {"method": "Our DFT code repeated the stable states in r²SCAN+rVV10 as single points on VASP's structures and spins, with its own PAW files and its own energies of the elements. It then searched each for a lower electronic state, with the spin free and the atoms held. The structures, the band edges, any change in a larger supercell and any hydrogen-like estimate are taken from the first calculation, so those aren't checked.", "levels_above_valence_band": {"(+1/0)": {"VASP_eV": 0.94, "dft_eV": 0.98, "difference_as_percent_of_the_gap": 2.4}, "(0/−2)": {"VASP_eV": 1.28, "dft_eV": 1.28, "difference_as_percent_of_the_gap": -0.2}}, "search_by_charge": {"+3": "It found no state more than 0.05 eV lower.", "+1": "It found no state more than 0.05 eV lower.", "0": "It found no state more than 0.05 eV lower.", "−2": "It found no state more than 0.05 eV lower."}}, "g0w0": {"method": "Our DFT code ran G₀W₀ from r²SCAN, without spin–orbit coupling, on the host's own cell, with a k-mesh of 4×2×2, and on the defect's closed shells, with the supercell's 60 sites and one k-point. A closed shell's quasiparticle gives the level with the atoms held, and our own code corrects that for the cell's size, taking its charge as a point. VASP's energy of the relaxation that follows is added where an electron leaves, and subtracted where one arrives. A level that takes several electrons at once is the mean of its steps. These levels weren't converged in the cell's size or checked against measurements, and a d or f level can depend strongly on the functional from which G₀W₀ starts.", "host's_gap_eV": 1.91, "levels": {"(+1/0)": {"r²SCAN+rVV10's_level_as_percent_of_HSE06's_gap": 51, "G₀W₀'s_level_above_its_valence_band_eV": 1.05, "as_percent_of_its_gap": 55, "steps": [{"from_charge": 0, "to_charge": 1, "G₀W₀'s_level_with_the_atoms_held_eV": 0.76, "r²SCAN+rVV10's_relaxation_energy_eV": 0.25, "change_in_a_larger_supercell_eV": 0.04}]}}}}, "HSE06": {"method": {"name": "HSE06 supercell at one k-point, with the atoms relaxed from where r²SCAN+rVV10 left them after a search in PBEsol, and also from where the other hybrid did, and corrected for its size, with r²SCAN+rVV10's changes of energy in a larger supercell of 120 atoms at four k-points", "program": "Our DFT code, after the semilocal runs in VASP 6.6.1, with our own scripts for the search, the relaxations and the size correction", "known_error": "As it's run here, against 9 measured levels of interstitials (all in Si or Ge), this method was 0.13 eV off on average, or 12% of the gap (28% at worst), where guessing mid-gap is 26% off. Any that it didn't find in the gap (2) count as at its edge. That missed our pass mark, since it lacked over a fifth of the levels. It gave no value for 1 more. The tests of the method as it's run here weren't blind: the calculation, and our rules for which values count, were refined after results on those cases had been seen, though nothing was fitted to them."}, "values": {"host_band_gap_eV": 1.84, "stable_charges": null, "transition_levels": [{"charges": "+3/+1", "above_valence_band_eV": null, "below_conduction_band_eV": null}, {"charges": "+1/-2", "above_valence_band_eV": 1.36, "below_conduction_band_eV": 0.48}]}}, "DD-RSH-CAM": {"method": {"name": "DD-RSH-CAM supercell at one k-point, with the atoms relaxed from where r²SCAN+rVV10 left them after a search in PBEsol, and also from where the other hybrid did, and corrected for its size, with r²SCAN+rVV10's changes of energy in a larger supercell of 120 atoms at four k-points", "program": "Our DFT code, after the semilocal runs in VASP 6.6.1, with our own scripts for the search, the relaxations and the size correction", "known_error": "As it's run here, against 9 measured levels of interstitials (all in Si or Ge), this method was 0.23 eV off on average, or 20% of the gap (54% at worst), and mostly too high, where guessing mid-gap is 26% off. Any that it didn't find in the gap (2) count as at its edge. That missed our pass mark, since it lacked over a fifth of the levels. It gave no value for 1 more. The tests of the method as it's run here weren't blind: the calculation, and our rules for which values count, were refined after results on those cases had been seen, though nothing was fitted to them."}, "values": {"host_band_gap_eV": 1.81, "stable_charges": null, "transition_levels": [{"charges": "+3/+2", "above_valence_band_eV": null, "below_conduction_band_eV": null}, {"charges": "+2/+1", "above_valence_band_eV": null, "below_conduction_band_eV": null}, {"charges": "+1/-1", "above_valence_band_eV": null, "below_conduction_band_eV": null}]}}}, "explaining_quantities": {"about": "These are for the first supercell, and the charges that came out stable, except those whose energy is only an estimate. Each functional relaxes from the last one's structure, and stops once it's predicted to gain under 8 meV more (16 in r²SCAN, after its first step), so distances may be a few hundredths of an Å off its own minimum, or still the last one's. One k-point can split bonds that should be equal, by as much as 6% for a soft centre in a narrow gap, and so a splitting of that size doesn't show a real distortion. A guest's move off its site may be false too. Orbitals are Kohn–Sham ones at the supercell's one k-point, which misses the band edges, and count from that functional's own valence-band top with no correction for the cell's charge, so they aren't transition levels. The nearest atoms needn't all be bonded.", "host_band_edges_on_r²SCAN+rVV10's_structure_with_the_mean_potentials_aligned": {"r²SCAN+rVV10": {"valence_band_top_eV": 0.0, "conduction_band_bottom_eV": 1.45}, "HSE06": {"valence_band_top_eV": -0.23, "conduction_band_bottom_eV": 1.6}}, "host_static_permittivity_in_r²SCAN_principal_values": [11.1, 76.5, 126.2], "r²SCAN+rVV10": {"moments_and_shares": "within VASP's atomic spheres", "by_charge": {"+3": {"is_settled": false, "nearest_atoms_Å": {"S": [2.29, 2.46, 2.46, 2.48, 2.53], "Sb": [2.45]}, "largest_move_of_a_host_atom_Å": 0.69, "the_cell's_moment_μB": 1, "moment_on_the_guest_μB": 0.89, "highest_filled_orbital": {"eV": -0.1, "percent_on_the_guest": 2}, "lowest_empty_orbital": {"eV": 0.28, "percent_on_the_guest": 26}}, "+1": {"is_settled": false, "nearest_atoms_Å": {"S": [2.22, 2.23, 2.23], "Sb": [2.52, 2.73]}, "largest_move_of_a_host_atom_Å": 0.23, "the_cell's_moment_μB": 1, "moment_on_the_guest_μB": 0.68, "highest_filled_orbital": {"eV": 0.36, "percent_on_the_guest": 66}, "lowest_empty_orbital": {"eV": 0.88, "percent_on_the_guest": 57}}, "0": {"is_settled": false, "nearest_atoms_Å": {"S": [2.2, 2.2, 2.21], "Sb": [2.48, 2.65]}, "largest_move_of_a_host_atom_Å": 0.23, "the_cell's_moment_μB": 0, "highest_filled_orbital": {"eV": 0.49, "percent_on_the_guest": 56}, "lowest_empty_orbital": {"eV": 1.77, "percent_on_the_guest": 3}}, "-2": {"is_settled": false, "nearest_atoms_Å": {"S": [2.24, 2.38, 2.41], "Sb": [2.48, 2.49, 2.7]}, "largest_move_of_a_host_atom_Å": 0.68, "the_cell's_moment_μB": 0, "highest_filled_orbital": {"eV": 0.41, "percent_on_the_guest": 26}, "lowest_empty_orbital": {"eV": 1.73, "percent_on_the_guest": 2}}}}, "HSE06": {"moments_and_shares": "Hirshfeld's and Voronoi's, in our DFT code", "by_charge": {"+3": {"is_settled": false, "nearest_atoms_Å": {"S": [2.34, 2.5, 2.51, 2.54, 2.57], "Sb": [2.52]}, "largest_move_of_a_host_atom_Å": 0.71, "the_cell's_moment_μB": 1, "moment_on_the_guest_μB": 1.34, "highest_filled_orbital": {"eV": -0.14, "percent_on_the_guest": 1}, "lowest_empty_orbital": {"eV": 0.27, "percent_on_the_guest": 7}}, "+1": {"is_settled": false, "nearest_atoms_Å": {"S": [2.27, 2.29, 2.3], "Sb": [2.59, 2.8]}, "largest_move_of_a_host_atom_Å": 0.26, "the_cell's_moment_μB": 1, "moment_on_the_guest_μB": 0.88, "highest_filled_orbital": {"eV": -0.01, "percent_on_the_guest": 30}, "lowest_empty_orbital": {"eV": 2.0, "percent_on_the_guest": 9}}, "-2": {"is_settled": false, "nearest_atoms_Å": {"S": [2.27, 2.35, 2.39], "Sb": [2.47, 2.48, 2.69]}, "largest_move_of_a_host_atom_Å": 0.78, "the_cell's_moment_μB": 0, "highest_filled_orbital": {"eV": 0.3, "percent_on_the_guest": 15}, "lowest_empty_orbital": {"eV": 2.14, "percent_on_the_guest": 1}}}}, "DD-RSH-CAM": {"moments_and_shares": "Hirshfeld's and Voronoi's, in our DFT code", "by_charge": {"+3": {"is_settled": false, "nearest_atoms_Å": {"S": [2.38, 2.54, 2.58, 2.62, 2.64], "Sb": [2.63]}, "largest_move_of_a_host_atom_Å": 0.76, "the_cell's_moment_μB": 1, "moment_on_the_guest_μB": 1.76, "highest_filled_orbital": {"eV": -0.18, "percent_on_the_guest": 1}, "lowest_empty_orbital": {"eV": 0.2, "percent_on_the_guest": 1}}, "+2": {"is_settled": false, "nearest_atoms_Å": {"S": [2.37, 2.49, 2.51], "Sb": [2.7]}, "largest_move_of_a_host_atom_Å": 1.61, "the_cell's_moment_μB": 2, "moment_on_the_guest_μB": 1.78, "highest_filled_orbital": {"eV": -0.16, "percent_on_the_guest": 1}, "lowest_empty_orbital": {"eV": 2.05, "percent_on_the_guest": 4}}, "+1": {"is_settled": false, "nearest_atoms_Å": {"S": [2.29, 2.33], "Sb": [2.65]}, "largest_move_of_a_host_atom_Å": 0.32, "the_cell's_moment_μB": 1, "moment_on_the_guest_μB": 1.02, "highest_filled_orbital": {"eV": 0.13, "percent_on_the_guest": 36}, "lowest_empty_orbital": {"eV": 2.09, "percent_on_the_guest": 2}}, "-1": {"is_settled": false, "nearest_atoms_Å": {"S": [2.33, 2.38, 2.39], "Sb": [2.62, 2.82]}, "largest_move_of_a_host_atom_Å": 1.54, "the_cell's_moment_μB": 1, "moment_on_the_guest_μB": 1.64, "highest_filled_orbital": {"eV": 1.13, "percent_on_the_guest": 15}, "lowest_empty_orbital": {"eV": 2.16, "percent_on_the_guest": 3}}}}}, "structure": {"host": {"relaxed_in": "r²SCAN+rVV10", "relaxed_by": "our DFT code", "cell": {"a": 11.467, "b": 3.841, "c": 11.223}, "sites": [["Sb", "4c", 0.029, 0.25, 0.1735], ["Sb", "4c", 0.3524, 0.25, 0.9652], ["S", "4c", 0.0497, 0.25, 0.6223], ["S", "4c", 0.2047, 0.25, 0.3092], ["S", "4c", 0.3759, 0.25, 0.561]], "starting_structure": "a calculated one from the Materials Project"}, "defect_in_r²SCAN+rVV10": {"supercell_vectors_Å": [[0.0, 0.0, -11.223], [0.0, -11.467, 0.0], [-11.522, 0.0, 0.0]], "the_16_nearest_atoms_from_the_guest_by_charge_Å": {"+3, not settled": [["S", -0.01, -0.92, 2.09], ["Sb", 0.02, 0.73, -2.34], ["S", 1.68, -1.7, -0.57], ["S", -1.79, 1.68, 0.19], ["S", -1.7, -1.71, -0.57], ["S", 1.86, 1.71, 0.19], ["Sb", -0.01, -3.08, 0.7], ["Sb", 0.05, 2.75, 2.43], ["S", -1.92, 0.05, -3.62], ["S", 1.96, 0.04, -3.63], ["S", 0.03, 3.05, -2.83], ["Sb", -3.86, 0.7, -1.65], ["Sb", 3.9, 0.72, -1.63], ["S", 3.8, -0.82, 2.22], ["Sb", -1.84, 4.01, -0.79], ["S", -3.81, -0.82, 2.21]], "+1, not settled": [["S", -1.96, 0.8, -0.66], ["S", 0.02, -1.9, 1.17], ["S", 1.98, 0.79, -0.66], ["Sb", 0.04, 1.86, 1.71], ["Sb", 0.01, -0.36, -2.7], ["S", 0.02, 3.8, 0.04], ["S", 1.94, -2.92, -1.56], ["S", -1.93, -2.92, -1.56], ["Sb", -1.88, 3.09, -1.68], ["S", 0.02, 1.96, -3.48], ["Sb", 0.01, -4.0, -0.29], ["Sb", 1.92, 3.09, -1.68], ["S", 0.0, 0.09, 4.12], ["Sb", -1.95, -2.55, 3.0], ["Sb", 1.98, -2.57, 3.03], ["S", -3.83, -1.94, 1.24]], "0, not settled": [["S", 1.95, 0.77, 0.67], ["S", -0.01, -1.87, -1.16], ["S", -1.96, 0.76, 0.68], ["Sb", -0.03, 1.78, -1.73], ["Sb", 0.0, -0.47, 2.61], ["S", -0.03, 3.74, -0.04], ["S", -1.93, -2.95, 1.54], ["S", 1.94, -2.95, 1.55], ["S", -0.01, 1.87, 3.45], ["Sb", 1.86, 3.06, 1.7], ["Sb", -1.91, 3.05, 1.68], ["Sb", 0.0, -4.0, 0.26], ["S", 0.01, 0.02, -4.18], ["Sb", 1.95, -2.57, -3.0], ["Sb", -1.96, -2.57, -3.01], ["Sb", 3.83, 1.72, -1.55]], "-2, not settled": [["S", 0.0, 0.97, 2.01], ["S", -1.81, -1.54, -0.12], ["S", 1.84, -1.54, -0.12], ["Sb", 1.66, 1.6, -0.92], ["Sb", -1.65, 1.61, -0.96], ["Sb", 0.02, -1.95, -1.86], ["S", 0.01, 3.18, -1.94], ["S", 0.04, -2.68, 2.6], ["S", -1.91, 0.33, -3.26], ["S", 1.96, 0.33, -3.24], ["Sb", -1.95, -0.06, 3.58], ["Sb", 1.98, -0.06, 3.58], ["Sb", -0.01, 3.45, 2.59], ["Sb", -1.87, -3.71, 1.23], ["S", -3.78, 1.03, 1.84], ["Sb", 1.93, -3.72, 1.23]]}}}, "notes": {"on all the methods": ["Charges from +4 to −2 were calculated, in a supercell of 60 atoms whose images lie 11.2 Å apart. There, at one mean-value k-point, away from Γ, VASP relaxed 263 defect structures with PBEsol, and then, with r²SCAN+rVV10, the best at each charge that the defect held. A relaxation stops, often at its first step in the second functional, once it is predicted to gain under 4 meV more in the first or 8 meV in the second (16 after its first step), and that gain is counted. One that runs out of steps may have up to 50 meV left. The size correction (after Kumagai and Oba) uses a static permittivity of 11 to 126 by axis. Of the structures in PBEsol, 168 began from random places, at charges of +4, +3, +2, +1, 0, −1 and −2, and twelve of these came to no usable end. An earlier best structure at each such charge was also relaxed further in PBEsol, towards a tolerance of 0.2 meV. Where PBEsol left other forms near the best there, the lowest few were relaxed in r²SCAN+rVV10 too. Last, 13 in PBEsol began from the best structure of a nearby charge. That stage, with its finds carried to nearby charges, lowered the first supercell's own state by 0.06 eV at 0 and 0.07 eV at −1. Since the first supercell's size can decide between close structures, three more of them, at charges of +4 and +3, were relaxed in r²SCAN+rVV10 in a larger one too. No clearly lower state came of that.", "Only its likeliest places and some random ones were calculated, so a lower one may have been missed.", "A guest that takes a host atom's site, and leaves that atom between the others, can count as this defect too, but the search often misses such forms. The values aren't compared with those of the two as separate defects, which may cost less.", "Only the nearest neighbours are listed, so longer bonds may be left out.", "Every value leaves out spin–orbit coupling, which in r²SCAN+rVV10 narrows the host's gap by 0.06 eV (4%).", "The host was relaxed with its symmetry kept. On a coarser k-mesh that both codes took, VASP's gap with the supercell's PAW files differs from our DFT code's in HSE06 by −0.042 eV (−2.3%), and in DD-RSH-CAM by −0.082 eV (−4.5%). The conduction-band bottom is set by our DFT code's gap, so depths below it from VASP's cells would change by as much against VASP's own.", "DD-RSH-CAM's share of exact exchange comes from the electronic permittivity in r²SCAN, and wasn't made self-consistent. Fitted to the screening in the random-phase approximation on r²SCAN's bands, its inverse range is 1.24 Å⁻¹.", "The search can still miss a lower structure. In 91 settled defects of a random sample, twelve further random starting structures at each charge that they held lowered the least energy at some Fermi level by over 0.1 eV in 11, in r²SCAN's first supercell. The median of those falls was 0.4 eV (17% of the gap), and the largest 1.9 eV. Counting unstable charges too, 27 of 424 states fell by over 0.1 eV. This record's search had one more round than was tested there, and how often that still misses a structure wasn't measured.", "At a charge of 0 and −1, the search's last stage replaced its earlier state, for a gain of under 0.5 eV. That earlier state could still be the lower in a larger supercell or a hybrid.", "To scale any error here, 0.1 eV is 5.5% of this crystal's gap in HSE06. The tests and other runs of ours that the methods' notes cite mostly used earlier builds of the programs."], "on r²SCAN+rVV10": ["Aligned by the mean electrostatic potential, HSE06's valence-band top lies 0.23 eV below r²SCAN+rVV10's, and its conduction-band bottom 0.15 eV above r²SCAN+rVV10's, whose gap is 1.45 eV with the supercell's settings. Unless it is said below, a deep level stays put while those edges move, so its depth changes by that edge's shift.", "With r²SCAN+rVV10, VASP also relaxed the states that are stable or nearly so in a larger supercell, of 120 atoms whose images lie 16.0 Å apart, and corrected them likewise. That changed their energies by +0.59 eV at +4, +0.23 eV at +3, +0.23 eV at +2, −0.03 eV at +1, +0.01 eV at 0, −0.04 eV at −1 and +0.07 eV at −2. In that cell they and the perfect crystal were last relaxed with four k-points in place of one, which by itself changed their energies by up to 0.01 eV. The results include those changes, while the structures and the relaxation that follows a capture are the first cell's. Any other charge takes the change of the nearest one that was repeated. Counting from the valence-band top, the first cell alone gave (+4/+3) at 0.30 eV; (+3/+1) at 0.63 eV; (+1/0) at 0.89 eV; (0/−2) at 1.26 eV. Not all of that is settled. A still larger cell might move (+3/+1) by up to as much again, either way.", "The level (0/−2) takes more than one electron at once (negative U), and there the charge −1 lies 0.28 eV higher.", "At a charge of +1, with one unpaired electron and 70% of the atoms' spin on one Ni, it has 3 S at 2.23 Å and 1 Sb at 2.52 Å. At a charge of +3, with one unpaired electron and 75% of the atoms' spin on one Ni, it has 5 S at 2.29 to 2.53 Å and 1 Sb at 2.45 Å. At a charge of 0, it has 3 S at 2.20 Å and 2 Sb at 2.48 to 2.65 Å. At a charge of −2, it has 3 S at 2.24 to 2.41 Å and 3 Sb at 2.48 to 2.70 Å.", "At a charge of +2 it or the atoms near it can rearrange, but the best such structure that was found misses being stable by 0.24 eV where it comes nearest: it has 4 S at 2.23 to 2.30 Å and 1 Sb at 2.50 Å, and one Sb atom has moved 1.5 Å away from it.", "From its element at 0 K, whatever else that would form, it costs 0.58 eV less.", "At a charge of 0 the defect can capture a hole from the valence-band top, which frees 0.94 eV. The atoms then move, by 2.6 amu^½ Å in mass-weighted distance, and give 0.25 eV to phonons, so the emission peaks at 0.68 eV. Of that relaxation, 0.12 eV is the correction for the cell's size, mostly for the ions' polarisation beyond it. The motion and its forces are only those within the cell. By the forces that set off that motion, the phonons' mean energy is 24 meV, and so the Huang–Rhys factor is 11. That makes the band 0.18 eV wide at half its height in the cold, and 0.28 eV at 300 K. The two states' parabolas cross 0.46 eV up, which is the classical barrier to capture without light. Any error in HSE06's gap passes into these energies. Stiff modes rule the phonons' mean energy, so the Huang–Rhys factor is a lower bound. This isn't the light of a transition within Ni's own d or f shells, which wasn't calculated. In our tests of an earlier version of this method in GaN, emission peaks were 0.15 to 0.9 eV too low, or 4 to 26% of its gap.", "Where Ni has a partly filled d or f shell, its levels are less sure, since r²SCAN misplaces such a shell.", "The closed shell at a charge of +2 came out unstable beside a stable open one, from whose structure it may not have been started. So a lower form or spin of it may have been missed, and its energy and levels aren't settled. That charge may be the lowest in mid-gap, so the energy there isn't settled.", "These numbers aren't settled, and are only for information. The charges that came out stable are +3, +1, 0 and −2. With the Fermi level at the valence-band top, the formation energy came out at −0.23 eV at a charge of +2. Counted from the valence-band top, the runs put the level (+3/+1) at 0.50 eV. In mid-gap the formation energy came out at 0.94 eV.", "With the Fermi level less than 0.32 eV above the valence-band top, or less than 0.06 eV below the conduction-band bottom, its energy is below zero, so it would form until it had pushed the Fermi level back.", "The chemical potentials rest on energies at 0 K in r²SCAN+rVV10, by our DFT code, of the elements, the host and any competing phases, each relaxed within its symmetry and searched for lower magnetic states in small cells. Those phases were picked from lists of known and predicted crystals by earlier calculations and learned potentials' estimates, so one may have been missed. Unmeasured cells that seem to be only the host with a little of the guest weren't counted."], "on HSE06": ["Our DFT code then relaxed the perfect cell and eleven of the defect's structures in HSE06, on the same lattice but without dispersion forces. The perfect cell's atoms moved by up to 0.03 Å, which gained 0.14 eV, and the defect's structures were given the same moves beforehand. The valence-band top and the gap of 1.84 eV are HSE06's by our DFT code for the crystal's own cell, whose atoms were relaxed likewise, but on a k-mesh and with its symmetry kept. That widened the gap by 0.01 eV.", "The study in r²SCAN has these doubts. The closed shell at a charge of +2 came out unstable beside a stable open one, from whose structure it may not have been started. So a lower form or spin of it may have been missed, and its energy and levels aren't settled. That charge may be the lowest in mid-gap, so the energy there isn't settled. The hybrid started only from its structures and what those became in the other hybrid, so a level beside a charge of +2 isn't settled here either.", "At a charge of +2 the relaxation missed a lower structure, that of the next charge, so its levels aren't settled.", "At each structure's end our DFT code searched for a lower electronic state, with the net spin free. The atoms were held in that search, so it can miss a state that is lower only once they have moved. For the states that count it found none more than 0.03 eV lower.", "At a charge of +2 the defect was also relaxed from the structure and spin that it has in DD-RSH-CAM, which gave the state that counts, whose gain on relaxing is from there. At a charge of −1 the defect was also relaxed from the structure and spin that it has in DD-RSH-CAM, which gave no clearly lower state that it holds tightly. At a charge of −2 the defect was also relaxed from the structure and spin that it has in DD-RSH-CAM, which gave no clearly lower state that it holds tightly.", "With r²SCAN+rVV10, VASP also relaxed the states that are stable or nearly so in a larger supercell, of 120 atoms whose images lie 16.0 Å apart, and corrected them likewise. That changed their energies by +0.59 eV at +4, +0.23 eV at +3, +0.23 eV at +2, −0.03 eV at +1, +0.01 eV at 0, −0.04 eV at −1 and +0.07 eV at −2. In that cell they and the perfect crystal were last relaxed with four k-points in place of one, which by itself changed their energies by up to 0.01 eV. HSE06 wasn't run in that cell, and its energies at those charges are given the same changes. A still larger cell might move a level by up to as much again, either way. Any other charge takes the change of the nearest one that was repeated.", "As the Fermi level rises through the gap, the defect's charge seems to go from +3 to +1, then −2. (+3/+1) isn't settled, and came out 0.42 eV above the valence-band top and 1.41 eV below the conduction-band bottom. It takes more than one electron at once (negative U), and there the charge +2 lies 0.24 eV higher. (+1/−2) lies 1.36 eV above the valence-band top and 0.48 eV below the conduction-band bottom. It takes more than one electron at once (negative U), and there the charge 0 lies 0.19 eV higher and −1 lies 0.09 eV higher.", "Counting from the valence-band top, the study from r²SCAN+rVV10's energies, in HSE06's gap of 1.83 eV on r²SCAN's structure, has (+3/+1) at 0.50 eV; (+1/0) at 0.94 eV; (0/−2) at 1.29 eV. Not all of that study's levels are settled.", "At a charge of +3, with one unpaired electron and 73% of the atoms' spin on one Ni, it has 5 S at 2.34 to 2.57 Å and 1 Sb at 2.52 Å, and one Sb atom has moved 0.7 Å away from it. At a charge of +1, with one unpaired electron and 84% of the atoms' spin on one Ni, it has 3 S at 2.27 to 2.30 Å and 1 Sb at 2.59 Å. At a charge of −2, it has 3 S at 2.27 to 2.39 Å and 3 Sb at 2.47 to 2.69 Å, and 2 Sb atoms have moved 0.8 Å off their sites.", "The defect's own relaxation in HSE06 gained 0.07 eV at +4, 0.06 eV at +3, 0.08 eV at +2, 0.07 eV at +1, 0.02 eV at 0, 0.19 eV at −1 and 0.09 eV at −2.", "The following capture's numbers are only for information, and aren't settled, since one of its two states isn't counted as stable. At a charge of +3 the defect can capture an electron from the conduction-band bottom, which frees 1.18 eV. Its luminescence isn't settled, since with the atoms held the charge of +2 came out below its relaxed state, so these numbers are only for information. The relaxation is −0.43 eV within the cell, and −0.38 eV with the correction for its size, which would put the emission's peak at 1.56 eV. This capture is at the level (+3/+2), 0.66 eV above the valence-band top and 1.18 eV below the conduction-band bottom. That isn't among the levels above, since the state at a charge of +2 misses being stable by 0.24 eV where it comes nearest. In that state, with two unpaired electrons and 74% of the atoms' spin on one Ni, it has 4 S at 2.31 to 2.46 Å and 1 Sb at 2.58 Å, and one Sb atom has moved 1.6 Å away from it.", "Where Ni has a partly filled d or f shell, its levels are less sure, since its starting structures and spins come from semilocal functionals, and a hybrid too can misplace such a shell."], "on DD-RSH-CAM": ["Our DFT code then relaxed the perfect cell and twelve of the defect's structures in DD-RSH-CAM, on the same lattice but without dispersion forces. The perfect cell's atoms moved by up to 0.03 Å, which gained 0.10 eV, and the defect's structures were given the same moves beforehand. The valence-band top and the gap of 1.81 eV are DD-RSH-CAM's by our DFT code for the crystal's own cell, whose atoms were relaxed likewise, but on a k-mesh and with its symmetry kept. That widened the gap by 0.01 eV. DD-RSH-CAM's share of exact exchange falls from 100% at short range to 9% at long range, which is the inverse of the crystal's electronic permittivity, and is half way between at 0.4 Å.", "The study in r²SCAN has these doubts. The closed shell at a charge of +2 came out unstable beside a stable open one, from whose structure it may not have been started. So a lower form or spin of it may have been missed, and its energy and levels aren't settled. That charge may be the lowest in mid-gap, so the energy there isn't settled. The hybrid started only from its structures and what those became in the other hybrid, so a level beside a charge of +2 isn't settled here either.", "At a charge of +2 the relaxation missed a lower structure, that of the next charge, so its levels aren't settled.", "At each structure's end our DFT code searched for a lower electronic state, with the net spin free. The atoms were held in that search, so it can miss a state that is lower only once they have moved. At a charge of +4 it found a state 1.99 eV lower, with a net moment of 2.0 μB, which isn't counted, since a carrier is in a band or a wide orbital there, which gains too much by exchange with itself in so small a cell. At a charge of +2 the state that counts is that search's, with two unpaired electrons, and lies 1.67 eV below the state with no net spin from which the search began, which is part of its gain on relaxing. At a charge of 0 the state that counts is that search's, with opposed moments and no net spin, and lies 0.92 eV below the state with no net spin from which the search began, which is part of its gain on relaxing. At a charge of −2 the state that counts is that search's, with opposed moments and no net spin, and lies 0.97 eV below the state with no net spin from which the search began, which is part of its gain on relaxing.", "At a charge of +2 the defect was also relaxed from the structure and spin that it has in HSE06, which gave no clearly lower state that it holds tightly. At a charge of 0 the defect was also relaxed from the structure and spin that it has in HSE06, which gave no clearly lower state that it holds tightly. At a charge of −1 the defect was also relaxed from the structure and spin that it has in HSE06, which gave no clearly lower state that it holds tightly. At a charge of −2 the defect was also relaxed from the structure and spin that it has in HSE06, which gave no clearly lower state that it holds tightly.", "With r²SCAN+rVV10, VASP also relaxed the states that are stable or nearly so in a larger supercell, of 120 atoms whose images lie 16.0 Å apart, and corrected them likewise. That changed their energies by +0.59 eV at +4, +0.23 eV at +3, +0.23 eV at +2, −0.03 eV at +1, +0.01 eV at 0, −0.04 eV at −1 and +0.07 eV at −2. In that cell they and the perfect crystal were last relaxed with four k-points in place of one, which by itself changed their energies by up to 0.01 eV. DD-RSH-CAM wasn't run in that cell, and its energies at those charges are given the same changes. A still larger cell might move a level by up to as much again, either way. Any other charge takes the change of the nearest one that was repeated.", "As the Fermi level rises through the gap, the defect's charge seems to go from +3 to +2, then +1, then −1. (+3/+2) isn't settled, and came out 0.65 eV above the valence-band top and 1.16 eV below the conduction-band bottom. (+2/+1) isn't settled, and came out 1.03 eV above the valence-band top and 0.78 eV below the conduction-band bottom. (+1/−1) isn't settled: at a charge of 0, a further electron may well be held like the one before it, but this method can't show by how much. Whatever that state's energy, the charges +1 and −1 cross 1.31 eV above the valence-band top and 0.51 eV below the conduction-band bottom, so the donor level is at least that deep. The charge of −1 may not be stable at all, since the state at a charge of 0 may lie lower.", "Counting from the valence-band top, the study from r²SCAN+rVV10's energies, in HSE06's gap of 1.8 eV, has (+3/+1) at 0.50 eV; (+1/0) at 0.94 eV; (0/−2) at 1.29 eV. That puts (+3/+1) 1.33 eV, (+1/0) 0.89 eV and (0/−2) 0.54 eV below HSE06's conduction-band bottom. Not all of that study's levels are settled.", "At a charge of +3, with one unpaired electron and 69% of the atoms' spin on one Ni, it has 5 S at 2.38 to 2.64 Å and 1 Sb at 2.63 Å, and one Sb atom has moved 0.8 Å away from it. At a charge of −1, with one unpaired electron and 68% of the atoms' spin on one Ni, it has 3 S at 2.33 to 2.39 Å and 2 Sb at 2.62 to 2.82 Å, and one Sb atom has moved 1.5 Å away from it.", "At a charge of −2 it can rearrange, but the best such structure that was found misses being stable by 0.10 eV where it comes nearest: it has 3 S at 2.33 to 2.45 Å and 2 Sb at 2.65 Å.", "The defect's own relaxation in DD-RSH-CAM gained 0.31 eV at +4, 0.35 eV at +3, 1.89 eV at +2, 0.27 eV at +1, 1.04 eV at 0, 0.59 eV at −1 and 1.09 eV at −2. At a charge of +3 a carrier has a wide orbital, which in so small a cell gains up to 0.15 eV too much by exchange with itself, so it may be bound that much less.", "The following capture's numbers are only for information, and aren't settled, since its level isn't. At a charge of +1 the defect can capture a hole from the valence-band top, which frees 1.03 eV. Its luminescence isn't settled, since with the atoms held the charge of +2 came out below its relaxed state, so these numbers are only for information. The relaxation is −0.31 eV within the cell, and −0.07 eV with the correction for its size, which would put the emission's peak at 1.10 eV.", "Where Ni has a partly filled d or f shell, its levels are less sure, since its starting structures and spins come from semilocal functionals, and a hybrid too can misplace such a shell.", "These further numbers aren't settled. By DD-RSH-CAM's own states, at +4, +3, +2, +1, 0, −1 and −2, (+1/0) lies 0.25 eV inside the conduction band. The energy of so spread an electron depends on the cell. At its one k-point, the perfect crystal's lowest empty level lies 0.36 eV above the conduction-band bottom, and the electron gains up to 0.15 eV by exchange with itself."]}, "run_times": ["HSE06 single point, with a search for lower states, in our DFT code, 2 runs (60 to 61 atoms): 291 to 409 s each on 8 vCPUs (AMD EPYC, Intel Xeon).", "HSE06 relaxation, with a search for lower states, in our DFT code, 12 runs (60 to 61 atoms): 423 to 2,768 s each on 8 vCPUs (AMD EPYC, Intel Xeon).", "HSE06 band edges of the host in our DFT code, 2 runs (20 atoms): 41 to 46 s each on 16 vCPUs (AMD EPYC).", "HSE06 relaxation of the host's own cell in our DFT code (20 atoms): 162 s on 8 vCPUs (Intel Xeon).", "DD-RSH-CAM single point, with a search for lower states, in our DFT code, 2 runs (60 to 61 atoms): 681 to 1,342 s each on 8 vCPUs (Intel Xeon).", "DD-RSH-CAM relaxation, with a search for lower states, in our DFT code, 14 runs (60 to 61 atoms): 344 to 5,733 s each on 8 vCPUs (AMD EPYC, Intel Xeon).", "DD-RSH-CAM band edges of the host in our DFT code, 2 runs (20 atoms): 74 to 147 s each on 16 vCPUs (Intel Xeon).", "DD-RSH-CAM relaxation of the host's own cell in our DFT code (20 atoms): 129 s on 8 vCPUs (AMD EPYC).", "HSE06 single point of a reference in our DFT code (1 atoms): 94 s on 8 vCPUs (AMD EPYC).", "r²SCAN+rVV10 single point, with a search for lower states, in our DFT code, 5 runs (60 to 61 atoms): 76 to 172 s each on 8 vCPUs (AMD EPYC, Intel Xeon).", "r²SCAN+rVV10 single point of a reference in our DFT code (1 atoms): 5 s on 8 vCPUs (AMD EPYC).", "G₀W₀ of the host in our DFT code (20 atoms): 61 s on 16 vCPUs (Intel Xeon).", "G₀W₀ of a doped supercell in our DFT code, 2 runs (61 atoms): 144 to 145 s each on 16 vCPUs (Intel Xeon)."]}